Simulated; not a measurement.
{"formula": "CsMnGe2Br8", "space_group": "P-1", "property": "magnetocrystalline anisotropy and orbital moments", "method": {"name": "r²SCAN with spin–orbit coupling, in the projected form, by second variation", "program": "dft", "known_error": "Our tests hardly cover such a crystal, and so don't give its error. r²SCAN has no unique form for spins that can tilt. On 60 random magnets with small cells, in the DFT code but with older PAW data and coarser k-meshes, the spin–orbit part in its multicollinear form, which we trust less, differed from the projected form's by a median of 21%, and had the other sign for 6. In the projected form, second variation came within 10% of self-consistent runs for 56 of the 58 of those that had both."}, "notes": ["These values belong to the calculated collinear order, which may well not be the real one, and another order would have others.", "None of the insulators with first-row d³ or high-spin d⁵ ions that we set against measurement had a measured anisotropy over 0.3 meV per magnetic atom. Where the calculated one was larger, PBE and r²SCAN have differed by as much as a factor of two or three.", "The anisotropy is for 0 K, and includes the dipolar energy. We haven't tested the orbital moments against measurements.", "An element's sites are numbered as they come in the structure.", "The remaining notes are on the crystal's structure and ground state.", "In our tests on five chlorides and bromides, the gap in r²SCAN with a U was up to 1.5 eV too narrow.", "r²SCAN+U+rVV10 can choose the wrong magnetic order, or give one to a crystal that really has none."], "caution": "Some of these results are doubtful; see the notes after them.", "values": {"anisotropy_constant_MJ_per_m3": 0.16, "anisotropy_energy_meV_per_magnetic_atom": 0.38, "easy_axis": "[−0.72 1 −0.51]", "hard_axis": "[0.11 1 0.79]", "direction_is_clear_of_the_known_error": null, "spin_magnetisation_T": 0.12, "orbital_moments_μB": {"spins along [−0.72 1 −0.51]": {"Mn": 0.041, "Br1": 0.012, "Br4": 0.011}, "spins along [1 −0.13 −0.32]": {"Mn": 0.027, "Br1": 0.016, "Br4": -0.001}}}, "structure": {"cell": {"a": 6.841, "b": 7.216, "c": 9.193, "alpha": 89.51, "beta": 90.74, "gamma": 60.63}, "sites": [["Cs", "1a", 0, 0, 0], ["Mn", "1b", 0, 0, 0.5], ["Ge", "2i", 0.2117, 0.3231, 0.3382], ["Br", "2i", 0.1002, 0.2001, 0.6754], ["Br", "2i", 0.1757, 0.6482, 0.6904], ["Br", "2i", 0.3075, 0.306, 0.0824], ["Br", "2i", 0.3527, 0.8909, 0.3677]], "relaxed_in": "r²SCAN+U+rVV10 (U = 1.7 eV on Mn)", "starting_structure": "a calculated one from the Alexandria database"}, "ground_state": {"method": "r²SCAN+U+rVV10", "program": "dft", "energy_above_hull_meV_per_atom": 121, "magnetic_order": "ferromagnetic", "kind_of_order_is_decided_in_this_method": false}, "notes_on_the_results": {"notes": ["These values may be far off, even in sign, since it is an insulator whose Mn has 4 of one spin's d orbitals, and none of the other's, over 80% full.", "Spin–orbit coupling is added to the collinear state by second variation. In r²SCAN the spin moments within atomic spheres are Mn 3.83, Br1 −0.04, Br2 0.04, Br4 −0.04 μB. This calculation leaves out the U, so its moments and gap differ from the ground state's. Without spin–orbit coupling, and on a rough k-mesh, the gap is about 0.5 eV.", "The easiest direction comes out as [−0.72 1 −0.51]. Spins along [1 −0.13 −0.32] cost 0.385 meV per magnetic atom more, and along [0.11 1 0.79], the hardest, 0.632. The barrier between the first two is K = 0.156 MJ/m³, to within about 0.001 from the k-points and their smearing.", "In meV per magnetic atom, the energy along [1 −0.13 −0.32] less that along [−0.72 1 −0.51] is made of +0.379 from spin–orbit coupling in second variation and +0.005 from the dipolar fields between the atoms (without a sample's shape). Half the change in each element's spin–orbit energy is Cs −0.002, Mn −0.011, Ge −0.004, Br +0.364. That splits what two elements cause together equally between them, and would add up to the first part if second order were exact.", "Orbital moments are means over a site's atoms, projected on orthogonalised (Löwdin) atomic orbitals, in second variation, and positive where parallel to the atom's spin.", "The anisotropy field 2|K|/M would be 3.32 T and the hardness 3.75, but no field, magnetic hardness or energy product is given as a value where μ₀M is under 0.2 T.", "The dipolar part is summed over the spin density of the run without spin–orbit coupling. It leaves out each atom's field on itself, taking an atom to be all the points that lie nearest to it. With touching spheres as the atoms, it would be +0.009 meV per magnetic atom, in place of +0.005.", "In its projected form, r²SCAN sees the spin density only along the direction that is being tested, so a tilt of the spins away from that direction has no exchange field.", "The finest k-mesh has 384 points, with a smearing of 0.05 eV. The directions are compared by their free energies at that smearing. The PAW data and the cutoff, of 528 eV, are the defaults of the DFT code.", "The remaining notes are on the crystal's structure and ground state.", "The crystal's strongest bonds, judged by their lengths, formed chains before its relaxation, and now form a three-dimensional network.", "The magnetic order is undecided, since the lowest states are too close to rank with confidence."]}, "run_times": {"this_property": ["r²SCAN single point (12 atoms, 48 k-points, spin-polarised): 58 s on 4 vCPUs (Intel Xeon).", "NumPy and SciPy, dipolar sum over the spin density: 21 s on 4 vCPUs (Intel Xeon).", "r²SCAN single point with force-theorem magnetic anisotropy, continued from the converged state (12 atoms, 48 k-points, 384-point k-mesh for the non-self-consistent bands, spin-polarised): 8.7 min on 4 vCPUs (Intel Xeon).", "Together these used 40 vCPU-minutes."]}}